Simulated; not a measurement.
{"formula": "BaInO3", "space_group": "Pm-3m", "property": "magnetic moments under pressure", "method": {"name": "r²SCAN, from cells of slightly less and more volume with the shape and atoms relaxed, at 0 K", "program": "dft", "known_error": "In our tests of r²SCAN on three strongly magnetic metals, the net moment's fall with pressure was within 12% of the measured one in two of them, but three times too small in YFe₂, and in 29 crystals whose d ln m/d ln V was 1 or more, another meta-GGA found no magnetic order in half, and typically differed by a factor of two in the rest."}, "notes": ["The remaining notes are on the crystal's structure and ground state.", "Without a U, r²SCAN can turn an insulating oxide or halide with moments into a metal.", "r²SCAN can give a metal moments that are too large, or that the real one lacks, and can choose the wrong order."], "structure": {"cell": {"a": 4.23}, "sites": [["Ba", "1a", 0, 0, 0], ["In", "1b", 0.5, 0.5, 0.5], ["O", "3c", 0, 0.5, 0.5]], "relaxed_in": "r²SCAN", "starting_structure": "a calculated one from the Materials Project"}, "values": {"log_moment_slope_with_log_volume": 0.23, "hydrostatic_bulk_modulus_GPa": 117}, "ground_state": {"method": "r²SCAN", "program": "dft", "energy_above_hull_meV_per_atom": 140, "magnetic_order": "ferromagnetic"}, "notes_on_the_results": {"notes": ["With 2% less and more volume (steps of 0.02 in ln V), and the shape and atoms relaxed, in the same magnetic order, the pressure changes by +2.44 and −2.24 GPa, which is a bulk modulus of 117 GPa.", "The integral of the spin density's size, which is 0.23 μB per atom, changes by −0.46% when squeezed and by +0.45% when stretched, so d ln m/d ln V is 0.23. The net moment doesn't change.", "The remaining notes are on the crystal's structure and ground state.", "The crystal's relaxation began in space group Amm2 with 10 atoms in the primitive cell, and ended within 0.03 Å of the higher symmetry of space group Pm-3m."]}, "run_times": {"this_property": ["r²SCAN relaxation in a fixed cell, 6 runs (10 atoms, 576 k-points, spin-polarised, 1 step): 17 to 42 s each on 16 vCPUs, summing to 2.3 min."]}}